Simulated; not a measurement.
{"formula": "C2H7ClN4O4S", "space_group": "P-1", "property": "band gap", "method": {"name": "HSE06, without phonons or spin–orbit coupling, but for the values that name the coupling", "program": "dft", "known_error": "In our tests on crystals of molecules or rare-gas atoms, HSE06's gap was 2 to 4.6 eV narrower than our G₀W₀'s and 3.8 narrower than one measured band gap, though 0.3 above one edge of absorption."}, "notes": ["Coordinates of k are in the reciprocal axes of the conventional cell."], "values": {"band_gap_eV": 4.47, "gap_type": "direct", "valence_top_at": "zone-boundary point k = (0.5, −0.5, 0.5)", "conduction_bottom_at": "zone-boundary point k = (0.5, −0.5, 0.5)", "least_direct_gap_eV": 4.47, "band_gap_with_spin_orbit_eV": 4.46}, "structure": {"cell": {"a": 5.718, "b": 8.498, "c": 8.868, "alpha": 109.51, "beta": 92.93, "gamma": 105.52}, "sites": [["C", "2i", 0.0652, 0.2404, 0.1963], ["C", "2i", 0.2092, 0.5885, 0.6719], ["H", "2i", 0.0418, 0.4658, 0.1818], ["H", "2i", 0.0671, 0.0125, 0.2236], ["H", "2i", 0.1505, 0.8893, 0.6846], ["H", "2i", 0.1493, 0.3548, 0.7067], ["H", "2i", 0.3122, 0.3545, 0.0783], ["H", "2i", 0.3254, 0.1528, 0.0758], ["H", "2i", 0.3803, 0.403, 0.5934], ["O", "2i", 0.1442, 0.8104, 0.2596], ["O", "2i", 0.2812, 0.5951, 0.0711], ["O", "2i", 0.3759, 0.8825, 0.0666], ["O", "2i", 0.4318, 0.1693, 0.719], ["N", "2i", 0.0109, 0.8895, 0.7523], ["N", "2i", 0.0272, 0.6212, 0.7637], ["N", "2i", 0.2343, 0.2433, 0.0989], ["N", "2i", 0.2564, 0.4417, 0.6644], ["S", "2i", 0.3613, 0.7186, 0.5792], ["Cl", "2i", 0.3456, 0.7813, 0.1712]], "relaxed_in": "r²SCAN+rVV10", "starting_structure": "a measured one from the Crystallography Open Database"}, "ground_state": {"method": "r²SCAN+rVV10", "program": "dft", "energy_above_hull_meV_per_atom": 502, "band_gap_eV": 3.56, "magnetic_order": "none"}, "notes_on_the_results": {"notes": ["The gap with spin–orbit coupling is HSE06's, less the 0.01 eV that the coupling takes from the gap in r²SCAN on this structure.", "The remaining notes are on the crystal's structure and ground state.", "Its volume ends 8% smaller than in the measured structure from which it began. The calculation leaves out thermal and zero-point expansion."]}, "run_times": {"this_property": ["HSE06 single point with band energies (38 atoms, 16 k-points, bands at 5 k-points): 27 s on 16 vCPUs (Intel Xeon).", "r²SCAN single point, 2 runs (38 atoms): 6 s (36 k-points) and 14 s (120 k-points) on 16 vCPUs (Intel Xeon).", "r²SCAN single point with band energies, 3 runs (38 atoms, 36 k-points): from 8 s (bands at 15 k-points) to 17 s (bands at 117 k-points) on 16 vCPUs (Intel Xeon), summing to 37 s.", "r²SCAN+SOC single point with band energies (38 atoms, 36 k-points, with a search for the band edges over many further k-points): 96 s on 16 vCPUs (Intel Xeon).", "Together these used 48 vCPU-minutes.", "Of these, the runs added for a study of the band edges with spin–orbit coupling (methods run: r²SCAN, r²SCAN+SOC) used 41 vCPU-minutes.", "A calculation may also rest on runs that weren't added for it."]}}